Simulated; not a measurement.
{"formula": "BaLaS2", "space_group": "P6_3/mmc", "property": "Bader charges", "method": {"name": "r²SCAN+rVV10, with Bader's analysis of the density", "program": "our DFT code", "known_error": "In our tests on over 100 crystals, our DFT code's and VASP's mean charges of an element differed by 0.01 e in the median, and by about 0.3 e at most, in perchlorates, where our DFT code's match a calculation with all the electrons."}, "notes": ["A Bader charge is not an oxidation state: in a salt it's usually smaller, and in an alloy it also counts how the atoms share the space.", "Our own script averages the atoms' charges, and gives any maximum of the density on a bond between two like atoms of a non-metal or metalloid to those atoms.", "Electrons between the atoms, as in an electride, count as an atom's unless the density has a maximum there."], "caution": "The crystal's structure or ground state is in some doubt; see the notes after the results.", "values": {"mean_charges_e": {"Ba": 1.28, "La": 1.72, "S": -1.5}, "mean_basin_volumes_Å3": {"Ba": 28.2, "La": 22.7, "S": 31.2}}, "structure": {"cell": {"a": 4.241, "c": 14.543}, "sites": [["Ba", "2c", "1/3", "2/3", 0.25], ["La", "2a", 0, 0, 0], ["S", "4f", "1/3", "2/3", 0.6126]], "relaxed_in": "r²SCAN+rVV10", "starting_structure": "a calculated one from the Alexandria database"}, "ground_state": {"method": "r²SCAN+rVV10", "program": "our DFT code", "energy_above_hull_meV_per_atom": 50, "magnetic_order": "none"}, "notes_on_the_results": {"notes": ["The remaining notes are on the crystal's structure and ground state.", "Another structure of this formula, one from Alexandria in space group R-3m, lies 23 meV per atom below the crystal."]}, "run_times": {"this_property": ["Our DFT code, r²SCAN+rVV10 single point with Bader charges (8 atoms, 576 k-points): 25 s on 4 vCPUs (Intel Xeon)."]}}